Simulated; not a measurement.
{"formula": "Ca6MgPd2", "space_group": "Immm", "property": "orbital make-up of the electronic states", "method": {"name": "r²SCAN, with Löwdin's projections of the states", "program": "our DFT code", "known_error": "In our tests on 61 crystals, our DFT code and VASP agreed within 0.05 eV on a centre and 1 point on a share nine times in ten, but another choice of orbitals often changes a share by 10 to 60% of itself, and typically moves a centre by 0.1 eV, or by 0.3 for an early metal's d and 0.7 for a metal's p."}, "notes": ["Our DFT code projects the states on free atoms' orbitals, made orthogonal by Löwdin's method, and our own script averages over energy, so counts and shares are approximate.", "A shell's centre is the mean energy of the middle 80% of its filled states, over all its element's atoms, and its marks are the means around their 10% and 90% points. Its count includes its share of the bonds, so a formally empty shell has one too.", "Energies are from the Fermi level, and states are counted down to −12 eV. A shell may have gaps between its marks, so its centre is a mean and needn't be a level. Weight in a distant band can pull a mark far out, and the centre too.", "Densities of states are of both spins, and are converged to about 5%, except beside narrow peaks and in dips. Those at the Fermi level are averaged over about 0.1 eV, so beside a steep edge they take in its tail.", "The empty d shell of Ca is projected on for the shares, and not for the counts.", "The d shell of Ca is wide enough to take in part of the neighbours' states, so its weight at the Fermi level can be too high."], "caution": "Some of these results are doubtful; see the notes after them.", "structure": {"cell": {"a": 9.868, "b": 9.989, "c": 11.186}, "sites": [["Ca", "8l", 0, 0.1997, 0.2436], ["Ca", "8m", 0.3216, 0, 0.3396], ["Ca", "8n", 0.2954, 0.1789, 0], ["Mg", "2a", 0, 0, 0], ["Mg", "2c", 0.5, 0.5, 0], ["Pd", "4g", 0, 0.2898, 0], ["Pd", "4j", 0.5, 0, 0.1294]], "relaxed_in": "r²SCAN", "starting_structure": "a calculated one from the Alexandria database"}, "values": {"filled_shells": {"Pd 4d": {"electrons_per_atom": 9.7, "centre_eV": -2.98, "lower_mark_eV": -3.4, "upper_mark_eV": -2.5}}, "states_at_the_fermi_level_per_eV_per_atom": 0.67, "mean_states_per_eV_per_atom_in_ranges_from_the_fermi_level": {"−1.5 to 0 eV": 0.5, "−0.3 to 0 eV": 0.58, "0 to 0.3 eV": 0.77, "0 to 1.5 eV": 0.9}, "shares_at_the_fermi_level_percent": {"Ca 3d": 56, "Pd 4d": 3, "the rest": 41}, "states_at_the_fermi_level_per_eV_per_atom_of_its_element": {"Ca 3d": 0.57, "Pd 4d": 0.093}}, "ground_state": {"method": "r²SCAN", "program": "our DFT code", "energy_above_hull_meV_per_atom": 19, "magnetic_order": "none"}, "notes_on_the_results": {"notes": ["Within 1.5 eV of the Fermi level the density of states, per eV and atom and averaged over about 0.1 eV, is highest (1.28) at +1.15 eV. Within 1.5 eV of the Fermi level it is lowest (0.41) at −0.95 eV.", "The rest of the states lies in shells that aren't named, such as most elements' outer s, or in no orbital, as between the atoms. At the Fermi level it is so large that the named shells are a poor description. Most metals' empty p shells aren't projected on, so their neighbours' counts and shares take in part of that weight."]}, "run_times": {"this_property": ["Our DFT code, r²SCAN single point with density of states, 2 runs (18 atoms, 5×5×5 k-mesh, 10×10×10 k-mesh for the density of states): 70 to 83 s each on 16 vCPUs (AMD EPYC).", "Of these, the runs added for the analysis of the shells (methods run: r²SCAN) used 19 vCPU-minutes.", "Of these, the runs added for the analysis of the Fermi level (methods run: r²SCAN) used 22 vCPU-minutes.", "A calculation may also rest on runs that weren't added for it."]}}